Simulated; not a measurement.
{"formula": "Li12Mo5O17", "space_group": "P-1", "property": "band gap", "method": {"name": "HSE06, without phonons or spin–orbit coupling", "program": "dft", "known_error": "In our one test on a magnet of a 4d or 5d metal HSE06's gap was about 2 eV wider than the measured one, and in 44 magnetic insulators of 3d metals it missed by 0.7 eV on average."}, "notes": ["An atomic sphere holds only a third to three quarters of a 4d or 5d ion's spin.", "Coordinates of k are in the reciprocal axes of the conventional cell.", "The remaining notes are on the crystal's structure and ground state.", "The gap in r²SCAN+U may be too narrow, but a U on Mo or W can also open a gap in a crystal that is really a metal.", "r²SCAN+U can choose the wrong magnetic order, or give one to a crystal that really has none."], "caution": "Some of these results are doubtful; see the notes after them.", "values": {"band_gap_eV": 1.51, "gap_type": "direct", "valence_top_at": "zone-boundary point k = (0.5, −0.5, 0)", "conduction_bottom_at": "zone-boundary point k = (0.5, −0.5, 0)", "least_direct_gap_eV": 1.51, "sizes_of_the_largest_moments_within_atomic_spheres_μB": {"Mo": 0.93}}, "structure": {"cell": {"a": 6.544, "b": 9.037, "c": 11.516, "alpha": 100.88, "beta": 96.71, "gamma": 107.34}, "sites": [["Li", "2i", 0.0178, 0.1639, 0.0725], ["Li", "2i", 0.0481, 0.6655, 0.5785], ["Li", "2i", 0.0941, 0.4768, 0.2135], ["Li", "2i", 0.1066, 0.9797, 0.7267], ["Li", "2i", 0.1675, 0.8064, 0.3717], ["Li", "2i", 0.2035, 0.6316, 0.0121], ["Li", "2i", 0.2947, 0.7734, 0.8216], ["Li", "2i", 0.3488, 0.6047, 0.4444], ["Li", "2i", 0.3813, 0.0991, 0.9618], ["Li", "2i", 0.4267, 0.9184, 0.5972], ["Li", "2i", 0.4326, 0.4181, 0.106], ["Li", "2i", 0.4702, 0.7311, 0.2519], ["Mo", "2i", 0.1663, 0.3174, 0.8795], ["Mo", "2i", 0.223, 0.1323, 0.5176], ["Mo", "2i", 0.2516, 0.4561, 0.6585], ["Mo", "2i", 0.2833, 0.9552, 0.1596], ["Mo", "2i", 0.3085, 0.2762, 0.3033], ["O", "2i", 0.0073, 0.2453, 0.2487], ["O", "2i", 0.0407, 0.0834, 0.8902], ["O", "2i", 0.0457, 0.5755, 0.3953], ["O", "2i", 0.1133, 0.9123, 0.5419], ["O", "2i", 0.1256, 0.3962, 0.0356], ["O", "2i", 0.1591, 0.7312, 0.1856], ["O", "2i", 0.193, 0.2346, 0.6946], ["O", "2i", 0.2265, 0.5304, 0.8394], ["O", "2i", 0.2373, 0.0423, 0.3367], ["O", "2i", 0.2795, 0.356, 0.4789], ["O", "2i", 0.2935, 0.8745, 0.9957], ["O", "2i", 0.3468, 0.182, 0.1356], ["O", "2i", 0.3619, 0.6797, 0.6358], ["O", "2i", 0.4153, 0.507, 0.2802], ["O", "2i", 0.4371, 0.0167, 0.78], ["O", "2i", 0.4458, 0.3279, 0.9203], ["O", "2i", 0.4789, 0.8343, 0.4289]], "relaxed_in": "r²SCAN+U (U = 2.7 eV on Mo)", "starting_structure": "a calculated one from the Materials Project"}, "ground_state": {"method": "r²SCAN+U", "program": "dft", "energy_above_hull_meV_per_atom": 28, "band_gap_eV": 1.24, "magnetic_order": "ferrimagnetic", "kind_of_order_is_decided_in_this_method": false}, "notes_on_the_results": {"notes": ["Both edges belong to the majority spin.", "The conduction bands are as low at the zone-boundary point k = (−0.5, 0.5, 0.5), to within 0.01 eV.", "HSE06 can hold up moments and open a false gap in a compound of a 4d or 5d metal that is really a metal, as many ruthenates and molybdates are.", "The remaining notes are on the crystal's structure and ground state.", "The magnetic order is undecided, since the lowest states are too close to rank with confidence.", "The gap depends on the order: in r²SCAN+U and on the same k-points, another state, with opposed spins and no net moment, has a gap that is 0.09 eV wider.", "In its magnetic order, a distortion shifts atoms by up to 0.02 Å, which is averaged out in the structure that is given.", "A U works against bonds between atoms of Mo or W, and favours moments in their place. In this crystal, atoms of Mo or W have moments, and their polyhedra share edges or faces. Not all such neighbours really bond. But if these do, their moments, their couplings and the gap may be false, and a form with shorter bonds may be more stable. An oxide may also seem much more stable than it is: of 36 with such moments, the U lowered the energy above the hull in 28, and by over 100 meV per atom in 11."]}, "run_times": {"this_property": ["HSE06 single point with band energies, 2 runs (68 atoms, 18 k-points, bands at 8 k-points, spin-polarised): 4.2 to 4.5 min each on 32 vCPUs (AMD EPYC).", "PBEsol+U single point, 2 runs (68 atoms, 6 k-points, spin-polarised): 12 to 15 s each on 16 vCPUs (AMD EPYC).", "PBEsol+U search for the lowest filling of the orbitals (68 atoms, 6 k-points, spin-polarised, light settings): 2.1 min on 16 vCPUs (AMD EPYC).", "Together these used 5.3 vCPU-hours."]}}